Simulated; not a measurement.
{"material": "amorphous ZrSiO₄", "defect": "C in place of Si", "method": "These results are calculated by density functional theory, in the hybrid HSE06 unless a key names another functional. The film is modelled by 6 periodic cells, with no surface, which were chosen from 8 for a low energy, a wide gap and few dangling bonds. First the learned potential PET-MAD-S 1.6 quenched them from the melt at about 70 K/ps, with springs to keep hot anions from pairing. r²SCAN then aged each by keeping whichever of over 100 local disturbances lowered it, and r²SCAN+rVV10 relaxed it to zero stress. Plain r²SCAN then relaxed its atoms once more. Each site is a random Si atom of a cell. The film only relaxes about the defect, and isn't melted or annealed with it, so an impurity that was there during growth may be bonded otherwise. Our plane-wave PAW DFT code relaxed each charge at fixed volume and spin, first in r²SCAN (500 eV) from distorted starts and from the neighbouring charges' structures, and then in HSE06 (450 eV) from the best of those, at Γ. Spin–orbit coupling and zero-point motion are left out. Charged cells have Kumagai and Oba's correction, and vertical levels that of Gake et al., both in our own code, with the film's dielectric constants from perturbation theory in r²SCAN, at Γ in one to three of its cells.", "known_error": "In our tests, mostly on vacancies, H and main-group guests in oxides and nitrides, a site's thermodynamic level in HSE06 moved by 0.05 eV in VASP at the same structures (root mean square), by 0.2 in a cell four times as large, and by 0.2 with 60% more starts, which moved a mean of six sites by 0.1. Most hardly moved, and a few by 1 eV or more. Those starts moved HSE06's vertical levels by 0.4 eV, and formation energies in both HSE06 and r²SCAN by 0.2, apart from two sites in Si₃N₄. Where we compared them, HSE06's gaps of such cells lay from about 1.5 eV under measured ones (SiO₂ and AlN) to about 1 over (Nb₂O₅), so whether a level near an edge is in a real film's gap isn't settled.", "check_against_measurements": "In HSE06, eleven vertical levels in amorphous oxides were 0.9 eV from measured absorption, photoemission and detrapping energies (root mean square), which misses our bar of 0.6, though an absorption also has the attraction that these leave out. The error in a change was 1.2 eV, against 2.1 for predicting none. HSE06's thermodynamic levels in two silicate glasses failed against redox potentials in melts: under 80% of pairs were in order, and changes were worse than predicting none. A melt compensates each charge and these cells don't, and the errors follow the defect's charge, by about 1 eV for each unit.", "definitions": "A level is the Fermi level at which two relaxed charges are equal in energy, whatever barrier lies between them. A vertical level keeps the atoms of its first charge, and has no attraction between electron and hole. Each method's edges are its own highest filled and lowest empty levels of the same cell with nothing added. They can be tail states, and they and the film's own traps can lie on the miscoordinated atoms that a fast quench leaves. U is the level at which a charge gains an electron less that at which it loses one. It is given only at sites where every carrier is on or beside the defect, and the spin on the C changes in both steps with no bond between anions made or broken, so its mean needn't be the difference of the mean levels. A carrier counts as spread if under about half of it lies in a sphere of 15 atoms' volume. So small a cell can't hold a shallow, hydrogen-like state. A state with no unpaired electron is spin-restricted. Each method has its own state of each charge, which is the lowest that it found, except that one with a spread carrier has to be 0.7 eV lower to count, and one with a carrier trapped elsewhere 0.5 eV. Charges that weren't tried can be lower, as the film itself can trap further carriers. A bond is any contact within 0.45 Å of the covalent radii's sum that no third atom bridges at over 80°. Formation energies have the Fermi level at the method's own valence edge, and exchange atoms with graphite and Si. They leave out what the glass itself gained, where undoing the defect shows a gain. If the C held all the change, its formal valence would be the charge plus 4. An atom's spin or share is that in its Voronoi cell.", "charges_tried": ["+1", "0", "−1", "−2"], "site": "6 of 6", "place_angstrom": [7.65, 9.83, 8.53], "bonds_of_the_Si_that_was_there_in_r2scan": "O at 1.58, O at 1.64, O at 1.64, O at 1.70 Å", "the_host_cells_atoms_by_number_of_bonds_in_r2scan": {"O": {"2": 35, "3": 34, "4": 3}, "Si": {"4": 18}, "Zr": {"5": 2, "6": 10, "7": 6}}, "structure_before_relaxing_made_from_the_r2scan_host": {"lattice_angstrom": [[11.493, 0.127, -0.229], [0.129, 11.53, 0.532], [-0.223, 0.533, 11.874]], "positions_angstrom": {"O1": [0.69, 11.19, 5.48], "O2": [3.76, 3.92, 1.26], "O3": [10.2, 10.14, 3.83], "O4": [6.95, 8.45, 7.84], "O5": [6.27, 6.02, 8.61], "O6": [3.19, 11.39, 8.85], "O7": [3.93, 5.15, 7.48], "O8": [8.71, 8.94, 1.39], "O9": [8.44, 11.08, 5.5], "O10": [2.68, 10.1, 6.4], "O11": [10.08, 3.16, 7.82], "O12": [5.23, 7.72, 4.8], "O13": [10.98, 7.57, 9.25], "O14": [10.46, 5.07, 10.06], "O15": [11.54, 8.64, 5.4], "O16": [4.95, 1.86, 7.53], "O17": [3.82, 9.1, 10.24], "O18": [7.54, 11.36, 7.92], "O19": [10.24, 3.72, 0.63], "O20": [3.02, 7.05, 5.9], "O21": [3.48, 1.28, 5.2], "O22": [6.88, 4.84, 4.14], "O23": [6.75, 7.47, 2.42], "O24": [1.28, 9.05, 11.17], "O25": [6.57, 9.98, 9.75], "O26": [8.97, 4.36, 5.8], "O27": [11.13, 8.78, 13.45], "O28": [5.29, 3.03, 3.14], "O29": [2.55, 6.64, 0.9], "O30": [4.29, 5.33, 4.16], "O31": [8.18, 4.93, 10.75], "O32": [4.55, 6.66, 10.72], "O33": [1.39, 9.73, 3.57], "O34": [9.21, 3.63, 3.26], "O35": [4.28, 10.37, 4.34], "O36": [6.21, 10.03, 1.52], "O37": [0.1, 1.9, 9.8], "O38": [2.37, 0.59, 2.05], "O39": [9.17, 9.41, 8.63], "O40": [11.55, 9.71, 7.76], "O41": [2.96, 7.49, 3.36], "O42": [4.43, 7.83, 7.79], "O43": [8.82, 8.46, 5.57], "O44": [0.95, 11.07, 9.72], "O45": [5.23, 10.45, 7.42], "O46": [7.61, 9.39, 3.67], "O47": [5.19, 3.4, 5.66], "O48": [7.07, 6.38, 6.16], "O49": [8.57, 1.82, 6.14], "O50": [11.35, 6.31, 6.96], "O51": [7.18, 7.32, 10.57], "O52": [2.22, 6.84, 8.62], "O53": [2.78, 11.99, 0.08], "O54": [0.15, 0.36, 0.32], "O55": [9.56, 6.41, 0.81], "O56": [5.38, 3.83, 9.91], "O57": [4.55, 0.02, 10.54], "O58": [10.07, 11.45, 10.59], "O59": [1.4, 2.62, 0.62], "O60": [7.43, 3.57, 7.74], "O61": [6.29, 3.94, 0.83], "O62": [5.07, 1.53, 1.05], "O63": [3.18, 9.65, 1.08], "O64": [9.4, 2.46, 10.74], "O65": [1.08, 3.78, 8.33], "O66": [8.83, 6.71, 8.18], "O67": [0.55, 1.43, 7.18], "O68": [9.76, 8.74, 11.14], "O69": [8.99, 6.11, 3.79], "O70": [1.56, 5.66, 10.85], "O71": [0.67, 4.98, 2.42], "O72": [6.17, 1.0, 5.34], "Si73": [4.84, 1.78, 5.86], "Si74": [0.12, 2.5, 8.3], "Si75": [5.39, 4.18, 4.24], "Si76": [7.24, 8.97, 2.07], "Si77": [8.52, 4.61, 4.3], "Si78": [9.54, 4.05, 10.99], "Si79": [10.55, 1.3, 10.58], "Si80": [5.1, 3.08, 1.51], "Si81": [3.36, 6.64, 7.47], "Si82": [7.32, 6.81, 7.65], "Si83": [8.76, 3.23, 6.93], "Si84": [0.22, 9.81, 4.7], "Si85": [9.93, 8.02, 0.87], "Si86": [7.61, 0.58, 5.95], "Si87": [3.86, 6.85, 4.49], "Si88": [8.87, 9.81, 4.64], "Si89": [1.6, 1.04, 0.66], "Zr90": [2.65, 11.39, 4.5], "Zr91": [10.99, 9.79, 9.79], "Zr92": [1.9, 8.35, 1.93], "Zr93": [1.38, 11.11, 7.67], "Zr94": [9.2, 6.89, 10.25], "Zr95": [5.49, 4.02, 8.0], "Zr96": [1.93, 4.5, 0.93], "Zr97": [0.52, 5.55, 8.96], "Zr98": [2.58, 10.75, 10.82], "Zr99": [4.62, 11.22, 1.19], "Zr100": [10.51, 8.03, 7.04], "Zr101": [10.24, 4.96, 2.11], "Zr102": [5.49, 8.12, 9.6], "Zr103": [6.39, 4.79, -0.94], "Zr104": [2.58, 7.43, 10.82], "Zr105": [4.42, 9.31, 6.1], "Zr106": [7.33, 7.28, 4.37], "Zr107": [5.13, 11.56, 9.09], "C108": [7.65, 9.83, 8.53]}}, "gap_in_hse06_ev": 5.68, "gap_in_r2scan_ev": 4.44, "levels": [{"charges": "+1/0", "above_valence_edge_in_hse06_ev": 1.01, "below_conduction_edge_in_hse06_ev": 4.67, "above_valence_edge_in_r2scan_ev": 0.37, "notes_on_hse06": ["Here a carrier lies mainly on the film's atoms beyond the defect's first neighbours at charge +1, in a trap that the film has anyway or that the defect made."]}, {"charges": "0/−1", "above_valence_edge_in_hse06_ev": 5.18, "below_conduction_edge_in_hse06_ev": 0.5, "above_valence_edge_in_r2scan_ev": 4.17}, {"charges": "−1/−2", "above_valence_edge_in_hse06_ev": 3.56, "below_conduction_edge_in_hse06_ev": 2.12, "above_valence_edge_in_r2scan_ev": 2.84}, {"charges": "0/−2", "above_valence_edge_in_hse06_ev": 4.37, "below_conduction_edge_in_hse06_ev": 1.31, "above_valence_edge_in_r2scan_ev": 3.5}], "vertical_levels": [{"from_charge": "−1", "to_charge": "0", "above_valence_edge_in_hse06_ev": 1.31, "below_conduction_edge_in_hse06_ev": 4.37}, {"from_charge": "−1", "to_charge": "−2", "above_valence_edge_in_hse06_ev": 6.2, "below_conduction_edge_in_hse06_ev": -0.53, "notes_on_hse06": ["Here it lies within the conduction band."]}, {"from_charge": "−2", "to_charge": "−1", "above_valence_edge_in_hse06_ev": 0.66, "below_conduction_edge_in_hse06_ev": 5.02}], "u_by_charge_in_hse06_ev": {"−1": -1.62}, "states_in_hse06": [{"charge": "+1", "unpaired_electrons": 1, "carriers": "some trapped elsewhere in the film", "lowest_of_the_charges_tried_at_fermi_levels": "below 1.01 eV", "formation_energy_in_r2scan_ev": 4.46, "correction_included_in_hse06_ev": 0.09, "bonds_of_the_added_C": "O at 1.22, O at 1.27, O at 1.36 Å", "atoms_with_most_spin": [{"atom": "O2", "spin": 0.48, "from_the_added_atom_angstrom": 8.2, "bonds": "Si at 1.66, Zr at 2.06 Å"}, {"atom": "O59", "spin": 0.45, "from_the_added_atom_angstrom": 8.0, "bonds": "Si at 1.63, Zr at 2.06 Å"}], "other_minima": [{"uncorrected_energy_over_this_in_hse06_ev": 0.31, "unpaired_electrons": 1}, {"uncorrected_energy_over_this_in_hse06_ev": 0.44, "unpaired_electrons": 1}], "unpaired_electrons_tried_in_either_method": [1], "starts": {"HSE06": 4, "r²SCAN": 10}, "largest_force_ev_per_angstrom": 0.03, "relaxed_positions_of_atoms_that_moved_over_0.15_angstrom": {"O1": [0.84, 11.17, 5.56], "O2": [3.46, 3.8, 1.0], "O3": [10.17, 10.31, 4.07], "O4": [6.64, 8.27, 7.54], "O5": [6.43, 5.83, 8.52], "O8": [8.71, 9.11, 1.43], "O9": [8.26, 10.71, 5.94], "O10": [2.86, 10.07, 6.53], "O12": [5.24, 7.62, 4.94], "O13": [10.85, 7.74, 9.15], "O14": [10.26, 5.16, 9.81], "O18": [7.39, 11.65, 8.31], "O19": [10.83, 4.18, 0.41], "O20": [2.93, 6.84, 5.88], "O22": [6.85, 4.72, 3.95], "O24": [1.29, 9.0, 11.0], "O25": [6.86, 10.23, 9.86], "O26": [9.01, 4.03, 5.49], "O27": [11.14, 8.93, 13.35], "O28": [5.06, 3.06, 2.96], "O31": [8.24, 5.1, 11.08], "O32": [4.58, 6.71, 10.46], "O34": [9.17, 3.7, 2.87], "O35": [4.46, 10.25, 4.56], "O38": [2.63, 0.41, 2.08], "O39": [8.84, 10.02, 8.8], "O40": [11.36, 9.86, 7.75], "O42": [4.26, 7.74, 7.81], "O43": [8.91, 8.29, 5.5], "O45": [5.2, 10.2, 7.97], "O47": [5.22, 3.33, 5.52], "O48": [7.23, 6.14, 6.06], "O49": [8.73, 1.57, 6.11], "O51": [7.13, 7.42, 10.38], "O54": [0.22, 0.58, 0.48], "O55": [9.49, 6.61, 0.84], "O56": [5.54, 3.79, 9.83], "O58": [10.18, 11.55, 10.79], "O59": [1.67, 2.6, 0.98], "O60": [7.46, 3.37, 7.52], "O61": [5.94, 4.14, 0.68], "O62": [5.03, 1.56, 0.88], "O64": [9.52, 2.66, 10.97], "O66": [8.78, 6.97, 8.11], "O70": [1.32, 5.76, 10.84], "O71": [0.64, 5.32, 2.51], "O72": [6.16, 0.86, 5.53], "Si75": [5.34, 4.13, 4.1], "Si77": [8.47, 4.49, 4.07], "Si78": [9.65, 4.26, 11.03], "Si79": [10.62, 1.44, 10.72], "Si80": [4.92, 3.09, 1.33], "Si81": [3.29, 6.5, 7.45], "Si83": [8.83, 3.06, 6.76], "Si85": [9.91, 8.2, 0.83], "Si86": [7.6, 0.47, 6.15], "Si88": [8.85, 9.77, 4.79], "Si89": [1.76, 0.98, 0.8], "Zr90": [2.81, 11.21, 4.61], "Zr94": [9.11, 7.04, 10.18], "Zr96": [1.59, 4.66, 0.89], "Zr101": [10.23, 5.23, 2.08], "Zr102": [5.53, 8.32, 9.37], "Zr103": [6.38, 4.87, -1.1], "Zr105": [4.64, 9.24, 6.33], "Zr107": [5.09, 11.71, 9.21], "C108": [7.76, 10.55, 9.02]}}, {"charge": "0", "unpaired_electrons": 0, "lowest_of_the_charges_tried_at_fermi_levels": "above 1.01 eV and below 4.37 eV", "formation_energy_in_r2scan_ev": 4.84, "bonds_of_the_added_C": "O at 1.22, O at 1.27, O at 1.36 Å", "unpaired_electrons_tried_in_either_method": [0], "starts": {"HSE06": 1, "r²SCAN": 13}, "largest_force_ev_per_angstrom": 0.022, "relaxed_positions_of_atoms_that_moved_over_0.15_angstrom": {"O1": [0.81, 11.16, 5.56], "O2": [3.65, 4.05, 1.13], "O3": [10.17, 10.29, 4.07], "O4": [6.65, 8.29, 7.58], "O5": [6.4, 5.84, 8.51], "O8": [8.69, 9.08, 1.42], "O9": [8.27, 10.74, 5.92], "O10": [2.83, 10.07, 6.52], "O12": [5.24, 7.65, 4.93], "O13": [10.86, 7.71, 9.16], "O14": [10.31, 5.13, 9.83], "O18": [7.41, 11.66, 8.3], "O19": [10.68, 4.1, 0.44], "O20": [2.94, 6.87, 5.88], "O22": [6.89, 4.77, 3.98], "O24": [1.28, 9.01, 11.0], "O25": [6.84, 10.23, 9.84], "O26": [9.02, 4.1, 5.55], "O28": [5.2, 3.06, 2.97], "O31": [8.22, 5.07, 10.94], "O32": [4.59, 6.72, 10.48], "O34": [9.23, 3.7, 2.95], "O35": [4.43, 10.27, 4.54], "O36": [6.17, 10.14, 1.66], "O38": [2.56, 0.41, 2.06], "O39": [8.8, 9.97, 8.77], "O40": [11.36, 9.83, 7.75], "O42": [4.26, 7.76, 7.8], "O43": [8.9, 8.3, 5.51], "O45": [5.19, 10.24, 7.92], "O47": [5.24, 3.34, 5.53], "O48": [7.21, 6.17, 6.06], "O49": [8.69, 1.61, 6.08], "O51": [7.13, 7.41, 10.39], "O55": [9.5, 6.57, 0.83], "O59": [1.49, 2.55, 0.9], "O60": [7.45, 3.38, 7.55], "O61": [6.15, 4.05, 0.67], "O62": [4.97, 1.62, 0.9], "O64": [9.49, 2.6, 10.91], "O66": [8.78, 6.94, 8.12], "O71": [0.7, 5.2, 2.48], "O72": [6.15, 0.86, 5.51], "Si77": [8.52, 4.53, 4.11], "Si78": [9.62, 4.21, 11.0], "Si80": [4.98, 3.18, 1.35], "Si83": [8.81, 3.08, 6.78], "Si85": [9.89, 8.16, 0.84], "Si86": [7.59, 0.49, 6.14], "Si88": [8.84, 9.77, 4.79], "Zr90": [2.77, 11.23, 4.58], "Zr94": [9.11, 7.0, 10.19], "Zr96": [1.77, 4.5, 0.91], "Zr101": [10.29, 5.17, 2.06], "Zr102": [5.53, 8.31, 9.38], "Zr103": [6.38, 4.85, -1.1], "Zr105": [4.61, 9.26, 6.31], "Zr107": [5.07, 11.72, 9.2], "C108": [7.75, 10.54, 9.0]}}, {"charge": "−1", "unpaired_electrons": 1, "carriers": "on or beside the defect", "formation_energy_in_r2scan_ev": 9.0, "correction_included_in_hse06_ev": 0.18, "bonds_of_the_added_C": "O at 1.23, O at 1.25 Å", "atoms_with_most_spin": [{"atom": "C108", "spin": 0.66}, {"atom": "O39", "spin": 0.12, "from_the_added_atom_angstrom": 1.2, "bonds": "C at 1.23, Zr at 2.36 Å"}, {"atom": "O25", "spin": 0.1, "from_the_added_atom_angstrom": 1.3, "bonds": "C at 1.25, Zr at 2.25, Zr at 2.48 Å"}], "other_minima": [{"uncorrected_energy_over_this_in_hse06_ev": 0.33, "unpaired_electrons": 1}], "unpaired_electrons_tried_in_either_method": [1], "starts": {"HSE06": 2, "r²SCAN": 14}, "largest_force_ev_per_angstrom": 0.02, "relaxed_positions_of_atoms_that_moved_over_0.15_angstrom": {"O1": [0.82, 11.15, 5.6], "O2": [3.64, 4.05, 1.0], "O3": [10.11, 10.41, 4.22], "O4": [6.65, 8.23, 7.53], "O5": [6.33, 5.83, 8.48], "O7": [3.86, 5.04, 7.57], "O8": [8.74, 9.14, 1.41], "O9": [8.06, 10.81, 6.02], "O10": [2.85, 10.02, 6.5], "O11": [9.95, 2.82, 7.8], "O13": [10.85, 7.66, 9.12], "O14": [10.3, 5.09, 9.81], "O16": [4.65, 1.95, 7.49], "O18": [7.09, 12.02, 8.29], "O19": [10.7, 4.16, 0.44], "O20": [2.95, 6.73, 5.81], "O21": [3.28, 1.26, 5.17], "O22": [6.97, 4.39, 4.06], "O23": [6.82, 7.62, 2.49], "O24": [1.29, 8.99, 11.03], "O25": [6.75, 10.0, 10.03], "O26": [9.14, 4.17, 5.71], "O28": [5.05, 3.06, 2.95], "O30": [4.53, 5.43, 4.0], "O31": [8.23, 5.05, 10.95], "O32": [4.57, 6.66, 10.47], "O34": [9.39, 3.67, 3.13], "O35": [4.45, 10.32, 4.54], "O36": [6.22, 10.18, 1.64], "O38": [2.59, 0.4, 2.05], "O39": [8.77, 9.62, 9.1], "O40": [11.32, 9.81, 7.77], "O42": [4.24, 7.74, 7.72], "O45": [5.21, 10.13, 8.02], "O46": [7.64, 9.51, 3.78], "O47": [5.01, 3.37, 5.52], "O48": [7.16, 6.15, 5.99], "O49": [8.43, 1.72, 5.91], "O51": [7.13, 7.34, 10.37], "O55": [9.43, 6.58, 1.14], "O58": [10.16, 11.46, 10.76], "O59": [1.49, 2.53, 0.89], "O60": [7.37, 3.47, 7.52], "O61": [6.16, 4.05, 0.7], "O62": [4.97, 1.63, 0.85], "O64": [9.52, 2.58, 10.98], "O65": [0.88, 3.77, 8.29], "O66": [8.76, 6.84, 8.05], "O70": [1.4, 5.68, 10.82], "O71": [0.75, 5.17, 2.51], "O72": [5.89, 0.88, 5.42], "Si73": [4.62, 1.8, 5.84], "Si75": [5.39, 4.09, 4.1], "Si76": [7.3, 9.13, 2.16], "Si77": [8.57, 4.48, 4.25], "Si78": [9.63, 4.2, 11.02], "Si79": [10.61, 1.34, 10.72], "Si80": [4.95, 3.18, 1.32], "Si81": [3.25, 6.5, 7.4], "Si82": [7.24, 6.73, 7.48], "Si83": [8.72, 3.05, 6.79], "Si86": [7.31, 0.6, 6.21], "Si88": [8.76, 9.9, 4.9], "Si89": [1.7, 0.96, 0.76], "Zr90": [2.75, 11.2, 4.56], "Zr94": [9.09, 6.95, 10.1], "Zr96": [1.74, 4.49, 0.89], "Zr101": [10.34, 5.14, 2.16], "Zr102": [5.51, 8.25, 9.33], "Zr103": [6.37, 4.82, -1.1], "Zr105": [4.67, 9.31, 6.31], "Zr107": [5.21, 11.73, 9.15], "C108": [7.92, 10.28, 9.71]}}, {"charge": "−2", "unpaired_electrons": 0, "carriers": "on or beside the defect", "lowest_of_the_charges_tried_at_fermi_levels": "above 4.37 eV", "formation_energy_in_r2scan_ev": 11.84, "correction_included_in_hse06_ev": 0.62, "bonds_of_the_added_C": "O at 1.25, O at 1.27, Si at 1.91 Å", "other_minima": [{"uncorrected_energy_over_this_in_hse06_ev": 0.24, "unpaired_electrons": 0}], "unpaired_electrons_tried_in_either_method": [0, 2], "starts": {"HSE06": 2, "r²SCAN": 24}, "largest_force_ev_per_angstrom": 0.039, "relaxed_positions_of_atoms_that_moved_over_0.15_angstrom": {"O1": [0.84, 11.12, 5.57], "O2": [3.61, 4.07, 1.21], "O4": [6.5, 8.36, 7.54], "O5": [6.38, 5.92, 8.53], "O6": [3.29, 11.25, 8.93], "O8": [8.63, 9.06, 1.32], "O10": [2.91, 10.08, 6.49], "O13": [10.83, 7.71, 9.18], "O14": [10.24, 5.13, 9.82], "O17": [3.68, 8.96, 10.35], "O18": [7.49, 11.99, 9.16], "O19": [10.69, 4.09, 0.44], "O20": [2.94, 6.84, 5.88], "O22": [6.9, 4.69, 4.09], "O25": [6.13, 9.89, 9.87], "O26": [9.15, 4.27, 5.59], "O27": [11.08, 8.94, 13.33], "O28": [5.15, 3.06, 3.06], "O31": [8.2, 5.03, 11.02], "O34": [9.23, 3.73, 3.0], "O35": [4.5, 10.28, 4.51], "O36": [6.14, 10.12, 1.64], "O38": [2.52, 0.4, 2.13], "O39": [9.01, 10.5, 8.45], "O42": [4.14, 7.93, 7.84], "O45": [5.47, 10.85, 7.37], "O48": [7.26, 6.27, 6.07], "O49": [8.83, 1.77, 5.98], "O52": [2.11, 6.73, 8.62], "O54": [0.12, 0.45, 0.51], "O55": [9.53, 6.58, 0.76], "O56": [5.54, 3.77, 9.82], "O57": [4.45, 0.07, 10.66], "O58": [10.18, 11.51, 10.79], "O59": [1.5, 2.55, 0.98], "O60": [7.51, 3.52, 7.5], "O61": [6.13, 4.0, 0.76], "O62": [4.89, 1.62, 0.98], "O64": [9.48, 2.6, 10.93], "O66": [8.69, 7.13, 8.16], "O67": [0.72, 1.41, 7.27], "O68": [9.61, 8.86, 11.02], "O70": [1.33, 5.63, 10.88], "O71": [0.63, 5.18, 2.54], "O72": [6.36, 1.19, 5.43], "Si78": [9.6, 4.2, 11.01], "Si79": [10.6, 1.39, 10.74], "Si80": [4.93, 3.17, 1.44], "Si82": [7.21, 6.91, 7.53], "Si83": [8.89, 3.18, 6.77], "Si85": [9.88, 8.19, 0.77], "Si89": [1.64, 0.97, 0.84], "Zr90": [2.86, 11.22, 4.64], "Zr93": [1.52, 11.07, 7.74], "Zr94": [9.06, 6.99, 10.22], "Zr96": [1.72, 4.49, 0.96], "Zr101": [10.25, 5.18, 2.05], "Zr105": [4.78, 9.38, 6.36], "Zr107": [5.34, 11.58, 9.27], "C108": [8.13, 11.38, 8.26]}}]}